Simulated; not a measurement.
{"formula": "K3MnZr2Te6", "space_group": "C2/m", "property": "effective masses", "method": {"name": "r²SCAN+rVV10 without spin–orbit coupling or phonons, as the bare bands' conductivity masses, averaged over each edge's carriers at 300 K", "program": "The DFT code and BoltzTraP2 26.3.1", "known_error": "We have no test on magnets, whose masses depend strongly on the functional."}, "notes": ["A carrier's mass is the harmonic mean over directions.", "The distance to the next band is the least at one k-point, among the states within 0.1 eV of the edge.", "The moments are held in their order, which a real crystal may have lost at 300 K. Another order, even of nearly the same energy, can halve or double a heavy mass.", "The remaining notes are on the crystal's structure and ground state.", "r²SCAN+rVV10 can choose the wrong magnetic order, or give one to a crystal that really has none."], "caution": "Some of these results are doubtful; see the notes after them.", "structure": {"cell": {"a": 7.393, "b": 12.696, "c": 8.472, "beta": 107.03}, "sites": [["K", "2a", 0, 0, 0], ["K", "4g", 0, 0.3265, 0], ["Mn", "2d", 0, 0.5, 0.5], ["Zr", "4h", 0, 0.1524, 0.5], ["Te", "4i", 0.2407, 0, 0.7157], ["Te", "8j", 0.2283, 0.3333, 0.6934]], "relaxed_in": "r²SCAN+rVV10", "starting_structure": "a calculated one from the Alexandria database"}, "values": {"electron_mass_mₑ": 1.1, "electron_masses_by_direction_mₑ": {"at 3° from a": 0.56, "at 3° from the normal to the ab plane": 1.9, "along b": 3.2}, "electron_density_of_states_mass_mₑ": 2.1, "effective_density_of_conduction_states_at_300_K_per_cm3": 7.6e+19, "distance_to_the_next_conduction_band_of_its_spin_eV": 0.07, "hole_mass_mₑ": 2.4, "hole_masses_by_direction_mₑ": {"along b": 0.88, "at 2° from the normal to the bc plane": 10, "at 2° from c": 34}, "hole_density_of_states_mass_mₑ": 6.3, "effective_density_of_valence_states_at_300_K_per_cm3": 3.9e+20, "distance_to_the_next_valence_band_of_its_spin_eV": 0.54}, "ground_state": {"method": "r²SCAN+rVV10", "program": "dft", "energy_above_hull_meV_per_atom": 28, "magnetic_order": "antiferromagnetic"}, "notes_on_the_results": {"notes": ["The gap of these bands, 0.26 eV, is well under HSE06's, 0.67, so their edges may be other states than the real ones, or have other shapes.", "The real crystal may be a metal, without these band edges.", "The magnetic cell is twice as large as the crystal's primitive cell. That folds the bands, so the next band can be the same one, brought from another wavevector.", "The remaining notes are on the crystal's structure and ground state.", "The ground state's band edges weren't searched for again with spin–orbit coupling, so its gap with that may be too wide.", "Calculated moments can open a gap as narrow as this crystal's in one that is really a metal, as r²SCAN's do in TaSe₂, though a real gap may also be wider."]}, "run_times": {"this_property": ["r²SCAN+rVV10 single point with band energies, 7 runs (24 atoms, 147 k-points, spin-polarised): from 2.3 min (bands at 24 k-points) to 10 min (bands at 258 k-points) on 16 vCPUs (Intel Xeon), summing to 39 min.", "BoltzTraP2, band interpolation and Boltzmann transport (24 atoms, 10 bands, 518 irreducible k-points): 10 s on 4 vCPUs (AMD EPYC).", "Together these used 11 vCPU-hours."]}}